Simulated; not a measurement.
{"material": "Nb5B6", "space_group": "Cmmm (65)", "method": "Plane-wave PAW DFT in our DFT code, on a perfect, fully ordered crystal, which may really be disordered, or stable only at another pressure or temperature. The main method, r²SCAN, relaxed it at 0 K within its space group, and searched its primitive cell for a lower electronic or magnetic state. Its Fermi surface is in r²SCAN, PBEsol, LAK (the meta-GGA of Lebeda, Aschebrock and Kümmel), HSE06 and r²SCAN with spin–orbit coupling, all from that structure and any moments, with no further search. Spin–orbit coupling is left out unless it's named. The interpolated bands were cut into sheets at a row of energies, for a thermal mean at 295 K, and Chambers's formula was summed over the electrons' semiclassical orbits on them, without magnetic breakdown. Except in any section on phonons, the scattering isn't calculated. Every state is assumed to have either the same mean free path λ or the same relaxation time, whose size then cancels from the weak-field Hall coefficient. In r²SCAN, PBEsol, LAK and r²SCAN with spin–orbit coupling the sheets are the program's coarser ones, since the run with the usual ones failed. The Hall tensors for assumed scattering in r²SCAN, PBEsol, LAK and r²SCAN with spin–orbit coupling, at 295 K, and any bands' parts of them, come instead from further runs, in which our own code summed the weak-field limit of Chambers's formula over the sheets' triangles, with no orbits. Those sheets were cut at the usual accuracy, though in r²SCAN, PBEsol, LAK and r²SCAN with spin–orbit coupling without the program's optional refinement.", "definitions": "The Hall tensor R is that of E = (R B) × J, and is negative for electrons. Its mean is a third of its trace. The Hall density is 1/|eR|, from that mean, and counts the carriers only for a single round pocket. ρλ is the resistivity times an equal path, and its mean is that of the mean conductivity. The Hall mobility is the size of the mean R over the mean resistivity, so in an anisotropic metal it mixes directions. It's left out where the anisotropy is extreme, or puts it above the mobility for every choice of axes. The ballistic conductance is per area of the named plane. x lies along a, y in the plane of a and b, and z at right angles to both.", "tests": "Our tests, as shares of a Hall tensor's largest component (or of 0.5e-10 m³/C, if that is more), for assumed scattering: in the main method, finer meshes and sheets moved about 4,000 metals' tensors at 0 K by a median 0.3%, about one in 100 by over 10%, and the worst by 56%. Our own sum over the triangles stands in for the orbits where the usual sheets failed, where ρλ differs over tenfold between directions, or where the tensors at 0 and 295 K lie very far apart. In PBEsol, VASP with BoltzTraP2 repeated 131 cells of up to 8 atoms within a median 2.5% for equal paths and 5% for equal times, though a tenth were over about 20% off, and the worst 73%. The finer settings moved the mean transverse magnetoresistance at 100 T nm by a median 0.3% of itself and up to 20%, where it's over 0.001%. HSE06's k-mesh is twice as coarse as the others', and neither it nor the phonons' meshes were tested.", "lab_check": "Our Hall coefficients missed their lab check, which was fixed beforehand for equal paths. In 15 nonmagnetic compounds at room temperature, two of them silicides and none an aluminide, the main method's differed from the measured ones by a median 59%, with one sign wrong, and 5 of 14 elements' signs were wrong too. For equal times the compounds' differed by 57%, with no sign wrong. With the phonons' own scattering they differed by 39%, with no sign wrong, in the 14 that gave a value. Most of the measurements are of films or were read off figures, and three doubtful ones were left out. Other studies of three of our worst misses, which we looked for only afterwards, differ from those used by up to tenfold and lie nearer to ours, so these figures may overstate our errors up to twofold.", "series": ["The B–Nb system: Hall coefficients"], "with_the_phonons'_scattering": "Its phonons weren't calculated, so its stability is unchecked too.", "Hall_coefficient_at_295_K_for_assumed_scattering_1e-10_m3_C": {"r²SCAN": {"equal_mean_free_paths": {"field along a": -5.03, "field along b": -2.59, "field along c": -0.984, "mean": -2.87}, "equal_relaxation_times": {"field along a": -6.16, "field along b": -2.48, "field along c": -1.08, "mean": -3.24}}, "PBEsol": {"equal_mean_free_paths": {"field along a": -4.82, "field along b": -2.59, "field along c": -1.01, "mean": -2.81}, "equal_relaxation_times": {"field along a": -5.87, "field along b": -2.44, "field along c": -1.09, "mean": -3.13}}, "LAK": {"equal_mean_free_paths": {"field along a": -5.1, "field along b": -2.58, "field along c": -0.881, "mean": -2.85}, "equal_relaxation_times": {"field along a": -6.25, "field along b": -2.45, "field along c": -0.967, "mean": -3.22}}, "HSE06": {"equal_mean_free_paths": {"field along a": -5.29, "field along b": -2.69, "field along c": -0.717, "mean": -2.9}, "equal_relaxation_times": {"field along a": -6.49, "field along b": -2.75, "field along c": -1.06, "mean": -3.44}}, "r²SCAN with spin–orbit coupling": {"equal_mean_free_paths": {"field along a": -5.16, "field along b": -2.57, "field along c": -0.986, "mean": -2.9}, "equal_relaxation_times": {"field along a": -6.32, "field along b": -2.38, "field along c": -1.09, "mean": -3.26}}}, "its_mean_for_equal_paths": {"sign": "All 5 methods with a value have it negative, though they share that assumption.", "range_across_methods_1e-10_m3_C": 0.09, "as_percent_of_their_mean_size": 3.1}, "from_that_mean": {"r²SCAN": {"sign": "as of electrons", "Hall_density_1e22_per_cm3": 2.18, "Hall_density_per_atom": 0.235, "Hall_mobility_for_each_nm_of_path_cm2_V_s": 2.28}, "PBEsol": {"sign": "as of electrons", "Hall_density_1e22_per_cm3": 2.22, "Hall_density_per_atom": 0.24, "Hall_mobility_for_each_nm_of_path_cm2_V_s": 2.26}, "LAK": {"sign": "as of electrons", "Hall_density_1e22_per_cm3": 2.19, "Hall_density_per_atom": 0.236, "Hall_mobility_for_each_nm_of_path_cm2_V_s": 2.26}, "HSE06": {"sign": "as of electrons", "Hall_density_1e22_per_cm3": 2.15, "Hall_density_per_atom": 0.233, "Hall_mobility_for_each_nm_of_path_cm2_V_s": 2.24}, "r²SCAN with spin–orbit coupling": {"sign": "as of electrons", "Hall_density_1e22_per_cm3": 2.15, "Hall_density_per_atom": 0.232, "Hall_mobility_for_each_nm_of_path_cm2_V_s": 2.29}}, "by_band_in_r²SCAN_for_equal_paths": {"about": "The bands near the Fermi level, upwards in energy, but for those with next to no part. Two that a screw axis sticks together on a face of the zone count as one.", "bands": [{"percent_of_the_conductivity": 4.9, "part_of_the_mean_Hall_coefficient_1e-10_m3_C": 0.294}, {"percent_of_the_conductivity": 8.0, "part_of_the_mean_Hall_coefficient_1e-10_m3_C": 0.382}, {"percent_of_the_conductivity": 51.8, "part_of_the_mean_Hall_coefficient_1e-10_m3_C": 0.908}, {"percent_of_the_conductivity": 34.6, "part_of_the_mean_Hall_coefficient_1e-10_m3_C": -4.26}, {"percent_of_the_conductivity": 0.7, "part_of_the_mean_Hall_coefficient_1e-10_m3_C": -0.19}]}, "magnetoresistance": {"about": "The rise of the resistivity in a field, in % and to no finer than 0.001, for equal paths. It depends only on the field times the path. A mean is over fields and currents along x, y and z. These values have no lab check.", "transverse_mean": {"r²SCAN": {"100 T nm": 2.2, "1000 T nm": 53.0}, "PBEsol": {"100 T nm": 2.2, "1000 T nm": 53.0}, "LAK": {"100 T nm": 2.2, "1000 T nm": 53.0}, "HSE06": {"100 T nm": 2.1, "1000 T nm": 52.0}, "r²SCAN with spin–orbit coupling": {"100 T nm": 2.0, "1000 T nm": 52.0}}, "longitudinal_mean": {"r²SCAN": {"100 T nm": 0.91, "1000 T nm": 15.0}, "PBEsol": {"100 T nm": 0.96, "1000 T nm": 16.0}, "LAK": {"100 T nm": 0.88, "1000 T nm": 15.0}, "HSE06": {"100 T nm": 0.79, "1000 T nm": 14.0}, "r²SCAN with spin–orbit coupling": {"100 T nm": 0.79, "1000 T nm": 15.0}}, "in_r²SCAN_at_100_T_nm": {"field along x": {"current along x": 0.8, "current along y": 2.0, "current along z": 1.8}, "field along y": {"current along x": 2.1, "current along y": 0.95, "current along z": 2.7}, "field along z": {"current along x": 2.1, "current along y": 2.5, "current along z": 0.97}}}, "Fermi_surface": {"r²SCAN": {"rho_lambda_1e-16_ohm_m2": {"along a": 11.6, "along b": 12.5, "along c": 13.9, "mean": 12.6}, "mean_speed_1e5_m_s": 6.52, "ballistic_conductance_1e15_S_m2": {"(001)": 0.567, "(100)": 0.626, "(010)": 0.581, "(110)": 0.627, "(101)": 0.584, "(011)": 0.567, "(111)": 0.584}}, "PBEsol": {"rho_lambda_1e-16_ohm_m2": {"along a": 11.5, "along b": 12.3, "along c": 13.8, "mean": 12.4}, "mean_speed_1e5_m_s": 6.2, "ballistic_conductance_1e15_S_m2": {"(001)": 0.573, "(100)": 0.635, "(010)": 0.589, "(110)": 0.635, "(101)": 0.589, "(011)": 0.573, "(111)": 0.589}}, "LAK": {"rho_lambda_1e-16_ohm_m2": {"along a": 11.6, "along b": 12.6, "along c": 13.9, "mean": 12.6}, "mean_speed_1e5_m_s": 6.59, "ballistic_conductance_1e15_S_m2": {"(001)": 0.567, "(100)": 0.622, "(010)": 0.575, "(110)": 0.623, "(101)": 0.583, "(011)": 0.566, "(111)": 0.584}}, "HSE06": {"rho_lambda_1e-16_ohm_m2": {"along a": 11.9, "along b": 12.9, "along c": 14.2, "mean": 12.9}, "mean_speed_1e5_m_s": 7.38, "ballistic_conductance_1e15_S_m2": {"(001)": 0.556, "(100)": 0.608, "(010)": 0.562, "(110)": 0.608, "(101)": 0.571, "(011)": 0.555, "(111)": 0.572}}, "r²SCAN with spin–orbit coupling": {"rho_lambda_1e-16_ohm_m2": {"along a": 11.7, "along b": 12.6, "along c": 14.0, "mean": 12.7}, "mean_speed_1e5_m_s": 6.46, "ballistic_conductance_1e15_S_m2": {"(001)": 0.562, "(100)": 0.621, "(010)": 0.575, "(110)": 0.622, "(101)": 0.58, "(011)": 0.562, "(111)": 0.581}}}, "at_0_K": {"Hall_coefficient_1e-10_m3_C": {"r²SCAN": {"equal_mean_free_paths": {"field along a": -4.97, "field along b": -2.63, "field along c": -1.1, "mean": -2.9}, "equal_relaxation_times": {"field along a": -6.16, "field along b": -2.58, "field along c": -1.08, "mean": -3.27}}}, "largest_change_of_a_component_with_finer_meshes_and_sheets_in_r²SCAN": {"equal_mean_free_paths": {"1e-10_m3_C": 0.007, "percent_of_the_largest_component": 0.1}, "equal_relaxation_times": {"1e-10_m3_C": 0.009, "percent_of_the_largest_component": 0.2}}}, "copper_calculated_likewise": {"Hall_coefficient_at_295_K_1e-10_m3_C": {"with_the_phonons'_scattering": {"r²SCAN": -0.399, "PBEsol": -0.389, "RPBE": -0.477}, "equal_mean_free_paths": {"r²SCAN": -0.357, "PBEsol": -0.358, "LAK": -0.35, "HSE06": -0.375}, "equal_relaxation_times": {"r²SCAN": -0.452, "PBEsol": -0.453, "LAK": -0.444, "HSE06": -0.472}}, "transverse_magnetoresistance_at_100_T_nm_percent": {"r²SCAN": 0.027, "PBEsol": 0.027, "LAK": 0.027, "HSE06": 0.028}}, "structure_in_r²SCAN": {"conventional_cell": {"lengths_A": [3.1541, 22.8018, 3.3053], "angles_deg": [90.0, 90.0, 90.0]}, "primitive_vectors_A": [[1.5771, -11.4009, 0.0], [1.5771, 11.4009, 0.0], [0.0, 0.0, 3.3053]], "fractional_sites": [["Nb", 0.0, 0.0, 0.0], ["Nb", 0.6142, 0.3858, 0.0], ["Nb", 0.3858, 0.6142, 0.0], ["Nb", 0.8057, 0.1943, 0.5], ["Nb", 0.1943, 0.8057, 0.5], ["B", 0.7274, 0.2726, 0.0], ["B", 0.2726, 0.7274, 0.0], ["B", 0.9183, 0.0817, 0.5], ["B", 0.0817, 0.9183, 0.5], ["B", 0.5396, 0.4604, 0.5], ["B", 0.4604, 0.5396, 0.5]]}, "run_times": ["r²SCAN relaxation of the crystal, with a search for lower electronic states, in our DFT code (11 atoms): 476 s on 32 vCPUs (Intel Xeon).", "r²SCAN Fermi sheets at 295 K, with their orbits in a magnetic field, in our DFT code, in which at least one calculation stopped for want of memory: 114 s on 16 vCPUs (AMD EPYC).", "r²SCAN Fermi sheets at 295 K, with their orbits in a magnetic field, in our DFT code (11 atoms): 114 s on 16 vCPUs (Intel Xeon).", "r²SCAN Fermi sheets at 0 K, with their orbits in a magnetic field, in our DFT code, 2 runs (11 atoms): 70 to 256 s each on 16 vCPUs (Intel Xeon).", "PBEsol Fermi sheets at 295 K, with their orbits in a magnetic field, in our DFT code, in which at least one calculation stopped for want of memory: 331 s on 16 vCPUs (AMD EPYC).", "PBEsol Fermi sheets at 295 K, with their orbits in a magnetic field, in our DFT code (11 atoms): 203 s on 16 vCPUs (Intel Xeon).", "LAK Fermi sheets at 295 K, with their orbits in a magnetic field, in our DFT code, in which at least one calculation stopped for want of memory: 205 s on 16 vCPUs (Intel Xeon).", "LAK Fermi sheets at 295 K, with their orbits in a magnetic field, in our DFT code (11 atoms): 114 s on 16 vCPUs (Intel Xeon).", "HSE06 Fermi sheets at 295 K, with their orbits in a magnetic field, in our DFT code (11 atoms): 631 s on 16 vCPUs (Intel Xeon).", "r²SCAN with spin–orbit coupling Fermi sheets at 295 K, with their orbits in a magnetic field, in our DFT code, in which at least one calculation stopped for want of memory: 465 s on 16 vCPUs (Intel Xeon).", "r²SCAN with spin–orbit coupling Fermi sheets at 295 K, with their orbits in a magnetic field, in our DFT code (11 atoms): 151 s on 16 vCPUs (Intel Xeon).", "r²SCAN Fermi sheets at 295 K, for the sum over their triangles, in our DFT code (11 atoms): 102 s on 16 vCPUs (Intel Xeon).", "PBEsol Fermi sheets at 295 K, for the sum over their triangles, in our DFT code (11 atoms): 60 s on 16 vCPUs (Intel Xeon).", "LAK Fermi sheets at 295 K, for the sum over their triangles, in our DFT code (11 atoms): 112 s on 16 vCPUs (Intel Xeon).", "r²SCAN with spin–orbit coupling Fermi sheets at 295 K, for the sum over their triangles, in our DFT code (11 atoms): 195 s on 16 vCPUs (AMD EPYC)."]}